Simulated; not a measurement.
{"formula": "UPtAl", "space_group": "P-62m", "property": "surface energy and work function", "of": {"face": "(1 0 -1 0)", "termination": "U, with Pt at 0.60 Å beneath it as cut"}, "method": {"name": "r²SCAN on a slab", "program": "dft", "known_error": "In our r²SCAN tests on four faces of Fe and Ni, work functions were 0.25 to 1.0 eV too low, and Fe's mean surface energy matched measurement; other magnets' are untested."}, "notes": ["The slab was started in the crystal's magnetic order, and no other was tried at the face.", "Its f electrons can settle in other orbitals than the crystal's, which isn't checked directly. In our tests that moved a metal's surface energy by about 0.1 J/m², and made an oxide's far too high.", "The surface stress is rough: in our test on one face of a metal, it went from 0.8 to 1.9 N/m with the mesh and the thickness.", "The moments are sizes, for each element's outermost atoms, however deep those lie. Each is within a sphere whose radius is about 0.4 of its atom's shortest bond, so a change in that bond at the face changes the value by that alone.", "The slab is bare and stoichiometric. A learned potential (PET-OMat) chose its cut and starting positions, from which r²SCAN relaxed it. A reconstruction may have been missed, and no other thickness was tried.", "The values leave out spin–orbit coupling.", "The remaining notes are on the crystal's structure and ground state.", "A partly filled 5f shell has several states in r²SCAN, and a calculation can end in one that is up to 0.1 eV per atom above the lowest, with another gap and another ranking of the magnetic orders. In our tests, r²SCAN's volumes for metals with moments on uranium ran from 4% too small to 7% too large.", "DFT can miss strong correlation in the 5f bands of uranium, so the real states at the Fermi level may be quite different.", "r²SCAN can give a metal moments that are too large, or that the real one lacks, and can choose the wrong order."], "caution": "The crystal's structure or ground state is in some doubt; see the notes after the results.", "structure": {"cell": {"a": 7.077, "c": 4.129}, "sites": [["U", "3f", 0.4297, 0, 0], ["Pt", "1a", 0, 0, 0], ["Pt", "2d", "1/3", "2/3", 0.5], ["Al", "3g", 0.7676, 0, 0.5]], "relaxed_in": "r²SCAN", "starting_structure": "a calculated one from the Materials Project", "slab": {"atoms": 36, "thickness_A": 12.3, "surface_cell": {"a": 8.26, "b": 8.18, "gamma": 59.7}}}, "values": {"surface_energy_J_per_m2": 1.53, "work_function_eV": 2.99, "tensile_surface_stress_averaged_over_directions_N_per_m": 1.5, "outer_atoms_move_out_from_slab_middle_A": {"U": -0.15}, "moment_within_spheres_of_topmost_atoms_μB": {"U": 2.63}, "their_moment_within_spheres_in_the_crystal_μB": {"U": 2.16}}, "ground_state": {"method": "r²SCAN", "program": "dft", "energy_above_hull_meV_per_atom": 0, "magnetic_order": "antiferromagnetic"}, "notes_on_the_results": {"notes": ["The cut breaks 13.7 U–Al (3.16 Å), 13.7 U–Pt (2.95 Å), 13.7 U–U (3.62 to 3.65 Å) and 6.9 Pt–Al (2.78 to 2.81 Å) bonds per nm², for the two new faces together.", "The remaining notes are on the crystal's structure and ground state.", "The ground state's moments on uranium are the spins alone, without the orbital moments that spin–orbit coupling brings. The real moments on uranium, and their order, may be quite different, and in many such metals they vanish.", "In its magnetic order, a distortion strains the crystal by up to 0.4% and shifts atoms by up to 0.03 Å, which is averaged out in the structure that is given."]}, "run_times": {"this_property": ["The learned potential PET-OMat, first guess at the structure, which DFT may not use (18 atoms): 8 s on 4 vCPUs (Intel Xeon).", "The learned potential PET-OMat, screening and relaxations of candidate slabs, 4 runs: from 25 s (at most 96 atoms, 1 face) to 1.8 min (at most 96 atoms, 9 faces) on 16 vCPUs (Intel Xeon), summing to 4.1 min.", "r²SCAN relaxation in a fixed cell, 3 runs (spin-polarised, cell with vacuum, 6 steps): from 5.4 min (36 atoms, 25 k-points) to 12 min (54 atoms, 18 k-points) on 16 vCPUs (Intel Xeon), summing to 25 min.", "r²SCAN single point, 6 runs (spin-polarised): from 1.9 min (18 atoms, 539 k-points) to 18 min (54 atoms, 40 k-points, cell with vacuum) on 16 vCPUs, summing to 41 min.", "Together these used 19 vCPU-hours.", "These runs were for 3 cuts of its faces together."]}}